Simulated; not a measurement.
{"formula": "LaCoIrP2", "space_group": "I-4m2", "property": "plasma frequency and Fermi velocity", "method": {"name": "r²SCAN", "program": "The DFT code and BoltzTraP2 26.3.1", "known_error": "In our tests on 28 metals, its plasma frequencies missed the measured ones by 13% in the median and were mostly too high, most of all in the magnets Fe and FeSn, at 1.7 and 2.6 times the measured."}, "notes": ["BoltzTraP2 interpolated the bands from 7669 irreducible k-points. The sums over the Fermi surface are at 300 K, without spin–orbit coupling, averaged over magnetic domains. The plasma frequency is Drude's, unscreened. All electrons are taken to have one mean free path λ, which isn't calculated. Correlations that make electrons heavier are left out.", "These are the figures of the magnetic order that is given, and can change much with that order.", "The remaining notes are on the crystal's structure and ground state.", "r²SCAN puts the magnetic metals Cr, Fe and Co too low in energy beside many of their compounds, so one that has been made can seem unstable, most of all where that element is among its competing phases."], "caution": "The crystal's structure or ground state is in some doubt; see the notes after the results.", "structure": {"cell": {"a": 3.816, "c": 11.749}, "sites": [["La", "2a", 0, 0, 0], ["Co", "2c", 0, 0.5, 0.25], ["Ir", "2d", 0, 0.5, 0.75], ["P", "4e", 0, 0, 0.3584]], "relaxed_in": "r²SCAN", "starting_structure": "a calculated one from the Alexandria database"}, "values": {"plasma_frequency_eV": 2.91, "rms_fermi_velocity_1e5_m_per_s": 3.17, "resistivity_times_mean_free_path_1e-16_ohm_m2": 21.5, "lowest_plasma_frequency_eV": 2.78, "highest_plasma_frequency_eV": 2.97, "resistivity_times_mean_free_path_along_best_axis_1e-16_ohm_m2": 21.5, "resistivity_times_mean_free_path_along_worst_axis_1e-16_ohm_m2": 21.6}, "ground_state": {"method": "r²SCAN", "program": "dft", "energy_above_hull_meV_per_atom": 70, "magnetic_order": "antiferromagnetic", "kind_of_order_is_decided_in_this_method": false}, "notes_on_the_results": {"notes": ["The plasma frequency is 2.97 eV in the ab plane and 2.78 along c, with a root mean square of 2.91. On their own k-mesh, these sums have 0.55 states per eV and atom at the Fermi level.", "The resistivity times λ is 21.6 × 10⁻¹⁶ Ω m² in the ab plane and 21.5 along c, with a harmonic mean of 21.5.", "The remaining notes are on the crystal's structure and ground state.", "The magnetic order is undecided, since the lowest states are too close to rank with confidence. Only some starts reach its moments, and DFT often gives such a metal moments that the real one lacks, so this one's may not be real."]}, "run_times": {"this_property": ["r²SCAN single point with band energies, 21 runs (10 atoms, 588 k-points, spin-polarised): from 54 s (bands at 138 k-points) to 1.8 min (bands at 767 k-points) on 16 vCPUs (AMD EPYC), summing to 29 min.", "BoltzTraP2, band interpolation and Boltzmann transport, 4 runs (10 atoms, 12 bands): from 4 s (138 irreducible k-points) to 26 s (2,378 irreducible k-points) on 4 vCPUs (Intel Xeon), summing to 42 s.", "BoltzTraP2, band interpolation and Boltzmann transport (10 atoms, 12 bands, 7,669 irreducible k-points): 4.2 min on 32 vCPUs (AMD EPYC).", "Together these used 9.9 vCPU-hours."]}}